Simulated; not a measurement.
{"step": "SiH3N(CH3)2* → SiH2N(CH3)2* + H*", "face": "tetragonal WSi₂(112)", "about": "Part of a network of reactions for the thermal atomic layer deposition of WSi2 on itself. The slab was cut from the crystal at rev-vdW-DF2's lattice (a = 3.226, c = 7.858 Å), and is 8.4 Å thick, with its lowest 57% of atoms held and Si outermost. In rev-vdW-DF2 it had the lowest surface energy of 19 endings of 9 low-index faces that aren't polar, each in its smallest cell, at chemical potentials midway between those of the film's equilibria with its two neighbouring solids. In rev-vdW-DF2's tests of this slab with Cl, CO and an adatom, a finer k-mesh than the energies' moved an energy of adsorption by up to 0.005 eV (0.3%), a wider cell (where the site was the same) by 0.04 eV (2.4%), and more held layers by 0.09 eV (5.5%), where the percentages are of those energies' mean size. Its outer atoms shift off their symmetric places, in patterns that lie within 0.02 eV a cell of one another. The film is taken to be this form of the crystal, though it may grow in another, or be amorphous.", "method": "Plane-wave PAW DFT in our DFT code. rev-vdW-DF2 made the structures and vibrations, from starts that learned potentials proposed, and r²SCAN+rVV10, optB88-vdW and RPBE are single points on those structures. optB88-vdW is close kin to rev-vdW-DF2, so their agreement shows little, and RPBE has no dispersion, so it binds large fragments too weakly. A star marks what is adsorbed. Each fragment is alone in its cell on a clean face, where a film that grows is crowded and rough. Energies are electronic, with no zero-point energy unless they say so. The slab is W24Si60, with its lowest 48 atoms held, in a cell of 1.24 nm² by 25 Å, with a dipole correction. Its k-mesh is 2×2 shifted for structures and 3×3 for energies, which are extrapolated from a Gaussian smearing of 0.2 eV. Each energy had a search for lower electronic states. rev-vdW-DF2's also tested for a magnet, and the other methods have spin only where it found one. Wavenumbers are with the slab held still, so by the reduced mass the stretch of a bond to one of its atoms is too low, by up to about half where that atom is much the lighter. Reactants and products are each at their lowest found, and apart, from runs that aren't among those timed here. For a metal complex that any cycle doses, a whole silane, H2, O2, O3 and N2O, that is only among the forms in which it lands from the gas. Free molecules and solids were relaxed in rev-vdW-DF2 too, in cells and meshes of their own, and each method has one cutoff for them and the slab. Atoms count as bonded within 1.22 times the sum of their covalent radii plus 0.1 Å, and hollows of different stacking aren't told apart.", "search": "The learned potential PET-MAD began 18 scans and 40 guesses with the bonds half made, and refined the lowest, which it also tried at 24 other places. Another learned potential climbed from 32 copies of the lowest tops. DFT tried 3 of the lowest paths, and a lower one may exist. Moves between sites and conformers are taken to be faster than the step. One calculator jumped between all these structures, which is the likely cause of any warning on its trajectory's energy.", "known_errors": ["Against 15 barriers of small molecules on Ru, Rh, Ir and NiAl, derived from measurements (three are those of functionals that match molecular beams, one of them RPBE), the mean absolute error was 0.41 eV (46% of the mean size) in rev-vdW-DF2, 0.50 (55%) in r²SCAN+rVV10, 0.35 (39%) in optB88-vdW and 0.16 (18%) in RPBE. On average rev-vdW-DF2 put the 7 from the gas 0.56 eV (77%) too low, the 5 splittings on the surface 0.29 eV (31%) too low and the 3 recombinations 0.28 eV (22%) too high. In rev-vdW-DF2, 29 differences between them of over 0.2 eV (0.87 on average) were 58% off, and 86% had the right sign. So rev-vdW-DF2 missed our pass mark (0.2 eV and 25%, with differences under 50% off and 85% right in sign). RPBE met it. Trends between faces are barely tested. No measured case had a halogen, a precursor or a large ligand, or was on Mo or a silicide.", "A random 162 steps were searched again on PET-MAD alone, about three times as hard and from another seed. In rev-vdW-DF2 its top was over 0.1 eV lower (about 14% of a typical barrier) in 24, and that much higher in 11. Only 10 of the lower ones were converged saddles that lead to the products, and those were at most 0.5 eV lower.", "As a test of the program alone, VASP made r²SCAN+rVV10 single points on the same structures for 1099 steps of smaller fragments without spin. Its barriers differed from our DFT code's by a mean 0.004 eV (0.6% of their mean size), and by at most 0.03."], "outcome": "The top is a saddle that was converged on DFT's forces, with a negative curvature along its mode. DFT relaxations from its two sides gave the structures before and after it. Those could stop at 0.05 eV/Å, so either may be a shelf and no true minimum.", "top_above_the_reactants_eV": {"rev-vdW-DF2": 0.35, "r²SCAN+rVV10": 0.39, "optB88-vdW": 0.41, "RPBE": 0.39, "range": "0.06 eV, 16% of their mean size (0.06 eV without RPBE)"}, "top_above_the_free_molecule_eV": {"rev-vdW-DF2": -0.96, "r²SCAN+rVV10": -1.04, "optB88-vdW": -0.92, "RPBE": 0.15, "range": "1.19 eV, 155% of their mean size (0.12 eV without RPBE)", "signs": "differ, but only by RPBE's"}, "reaction_energy_eV": {"rev-vdW-DF2": -1.08, "r²SCAN+rVV10": -1.2, "optB88-vdW": -1.0, "RPBE": -1.12, "range": "0.20 eV, 18% of their mean size (0.20 eV without RPBE)", "signs": "agree"}, "rates": {"about": "By transition-state theory, at kT/h over the highest in free energy of the top and the two sides, with no tunnelling, diffusion or count of equivalent paths. Where two fragments meet, a constant is per site, and is to be multiplied by both coverages. The adsorbate's atoms vibrate harmonically on a rigid slab, with imaginary modes and those under 50 cm⁻¹ raised to that, which understates the entropy of what is loosely bound.", "°C": [200, 300, 400], "forward": {"rev-vdW-DF2_zero_point_change_to_the_top_eV": -0.09, "rev-vdW-DF2_prefactor_over_the_top_at_300_°C_per_s": "4.7e+11", "log10_rate_constant_per_s": {"rev-vdW-DF2": [8.9, 9.4, 9.7], "r²SCAN+rVV10": [8.4, 9.0, 9.4], "optB88-vdW": [8.2, 8.8, 9.2], "RPBE": [8.5, 9.1, 9.5], "range": [0.7, 0.6, 0.5], "range_without_RPBE": [0.7, 0.6, 0.5]}}, "backward": {"rev-vdW-DF2_zero_point_change_to_the_top_eV": -0.05, "rev-vdW-DF2_prefactor_over_the_top_at_300_°C_per_s": "2.1e+12", "log10_rate_constant_per_s": {"rev-vdW-DF2": [-2.4, 0.2, 2.0], "r²SCAN+rVV10": [-4.0, -1.2, 0.8], "optB88-vdW": [-2.2, 0.3, 2.1], "RPBE": [-3.1, -0.4, 1.5], "range": [1.8, 1.5, 1.3], "range_without_RPBE": [1.8, 1.5, 1.3]}}, "from_the_gas": {"about": "Of an ideal gas that is trapped at every collision, and then either leaves or takes this step, on 15 sites a nm².", "collisions_per_site_and_s_at_10_Pa": [9300.0, 8500.0, 7800.0], "log10_chance_per_collision": {"rev-vdW-DF2": [0.0, 0.0, 0.0], "r²SCAN+rVV10": [0.0, 0.0, 0.0], "optB88-vdW": [0.0, 0.0, -0.1], "RPBE": [-7.9, -7.6, -7.3], "range": [7.9, 7.6, 7.3], "range_without_RPBE": [0.0, 0.0, 0.1]}}}, "in_rev-vdW-DF2": {"apart": {"SiH3N(CH3)2*": "N to 1 Si", "SiH2N(CH3)2*": "N to 1 Si; Si to 2 Si and 1 W", "H*": "H to 1 Si"}, "along_the_path": {"before": {"eV_against_the_top_on_the_structures_mesh": -0.09, "parting_Si10–H12_Å": 1.53, "bonded": "N to 1 Si; Si to 2 Si"}, "top": {"eV_against_the_top_on_the_structures_mesh": 0.0, "parting_Si10–H12_Å": 1.71, "bonded": "N to 1 Si; Si to 2 Si; H to 1 Si"}, "after": {"eV_against_the_top_on_the_structures_mesh": -0.19, "parting_Si10–H12_Å": 2.75, "bonded": "N to 1 Si; Si to 2 Si; H to 1 Si"}}, "at_the_top": {"bonds_to_the_slab_Å": {"N5–Si(s)": [1.92], "Si10–Si(s)": [2.51, 2.85], "H12–Si(s)": [1.89]}, "own_bonds_Å": {"C1–N5": 1.49, "N5–C6": 1.49, "N5–Si10": 2.01, "Si10–H11": 1.51, "Si10–H12": 1.71, "Si10–H13": 1.52}, "bader_charge_e": -0.53, "bader_charges_e": {"C1": 0.28, "N5": -1.46, "C6": 0.28, "Si10": 2.02}, "work_function_eV": {"clean": 4.63, "with_it": 4.1}, "largest_move_of_a_slab_atom_Å": 0.37, "wavenumbers_cm-1": "89 101 141 194 202 224 233 276 295 311 365 439 469 653 736 821 854 874 902 1002 1009 1078 1102 1143 1198 1383 1409 1422 1429 1441 1445 1936 2047 2926 2933 2994 3002 3037 3038", "structure_Å": "C1 0.00 0.00 2.55; H2 0.38 0.90 2.05; H3 -0.19 0.22 3.61; H4 0.76 -0.79 2.46; N5 -1.27 -0.44 1.90; C6 -1.81 -1.60 2.65; H7 -1.06 -2.40 2.68; H8 -2.07 -1.30 3.67; H9 -2.71 -1.98 2.14; Si10 -2.60 1.07 1.88; H11 -2.37 1.58 3.27; H12 -1.41 2.06 1.15; H13 -3.73 0.06 2.06; Si(s) -1.01 -0.82 0.04; Si(s) -3.55 -0.10 -0.55; Si(s) -4.01 2.29 0.19; Si(s) -0.51 2.94 -0.26"}}, "notes": ["SiH3N(CH3)2* is taken as it lands from the gas, with no full bond from its Si to the slab. A form with one may be much lower, and may be the one in which it lands on another face."], "doubts": ["Some of these results are doubtful; see the notes after them."], "notes_on_the_results": {"doubts": ["On a rigid slab the saddle has no imaginary mode, so its lowest one is left out of the rates."]}, "run_times": ["a search for a fragment's poses with the learned potential PET-MAD (97 atoms): 691 s on 16 vCPUs (Intel Xeon).", "a search for a step's saddles with the learned potential PET-MAD (97 atoms): 1,569 s on 16 vCPUs (AMD EPYC).", "rev-vdW-DF2 search for a saddle and its ends in our DFT code, with the learned potential PET-MAD choosing the steps, 2 runs (97 atoms): 204 to 562 s each on 16 vCPUs (AMD EPYC).", "rev-vdW-DF2 relaxation of a slab in our DFT code (84 atoms): 26 s on 16 vCPUs (AMD EPYC).", "rev-vdW-DF2 single point on a slab in our DFT code, with a search for lower electronic states, 3 runs (84 to 97 atoms): 16 to 212 s each on 16 vCPUs (AMD EPYC).", "r²SCAN+rVV10 single point on a slab in our DFT code, with a search for lower electronic states, 2 runs (84 to 97 atoms): 82 to 130 s each on 16 vCPUs (AMD EPYC).", "optB88-vdW single point on a slab in our DFT code, with a search for lower electronic states, 2 runs (84 to 97 atoms): 29 to 42 s each on 16 vCPUs (AMD EPYC).", "RPBE single point on a slab in our DFT code, with a search for lower electronic states, 2 runs (84 to 97 atoms): 19 to 37 s each on 16 vCPUs (AMD EPYC).", "searches for saddles and their ends with a learned potential, and not DFT (97 atoms): 9 s on one shared H100.", "rev-vdW-DF2 force constants of an adsorbate by finite differences in our DFT code, 3 runs (97 atoms): 444 to 996 s each on 16 vCPUs (Intel Xeon)."]}